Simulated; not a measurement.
{"formula": "Ag2HgGeTe2S2", "space_group": "Fmm2", "property": "optical response and colour of a metal", "method": {"name": "r²SCAN+rVV10", "program": "dft", "known_error": "In our tests on 21 metals, its reflectance near 633 nm missed the measured one by 4 percentage points in the median, but by 19 to 28 in copper, TiN and AuAl₂, and in an earlier test by 38 in VN."}, "notes": ["The spectrum is that of independent particles, without local fields or spin–orbit coupling. The free electrons' damping isn't calculated, but taken as 0.1 eV. The transitions between bands are smeared by 0.1 eV, and their lifetimes, which would smooth peaks and dips, are left out.", "A reflectance is a flat surface's at normal incidence, and the colour is that of its mirror reflection in daylight. They and ε are means over polarisations. The film is free-standing and has that mean ε, and the sunlight is AM1.5G. The sphere is far smaller than the wavelength, and a value for a range is a mean over photon energy. The dip is the lowest clear local minimum from 390 to 750 nm, and its place is only rough.", "r²SCAN+rVV10 puts the filled d bands of Ag too high, so any transitions from them begin too low, in a true metal by some tenths of an eV.", "The remaining notes are on the crystal's structure and ground state.", "r²SCAN+rVV10 puts Cu's and Ag's filled d levels too high, so such a compound's gap is typically 0.6 to 1.1 eV too narrow, and can close."], "caution": "Some of these results are doubtful; see the notes after them.", "values": {"unscreened_plasma_energy_of_free_electrons_eV": null, "polarisation_of_plasmon_and_onset": "none, as they are those of the mean ε", "lowest_plasmon_eV": null, "interband_onset_eV": null, "reflectance_percent": {"450 nm": 29, "550 nm": 31, "633 nm": 33, "650 nm": 32}, "permittivity_at_633_nm": {"ε1": 10, "ε2": 7.0}, "dip_in_reflectance": {"wavelength_nm": 390, "reflectance_percent": 28}, "interband_ε2": {"0.5 eV": 1.3, "0.75 eV": 2.3, "1 eV": 3.3, "1.25 eV": 3.8, "1.5 eV": 4.2, "2 eV": 7.4, "3 eV": 6.0, "5 eV": 7.7}, "colour_CIELAB": {"L*": 62, "a*": 2, "b*": 3, "C*": 4}, "sunlight_absorbed_by_an_opaque_piece_percent": 69, "daylight_through_a_10_nm_film_percent": 49, "width_of_hyperbolic_range_eV": 0.0, "absorption_of_a_small_sphere_in_water_um2_per_um3": {"400 to 700 nm": 9.1, "700 to 1350 nm": 2.6}, "mean_interband_ε2_from_800_to_2500_nm": 3.1}, "structure": {"cell": {"a": 8.329, "b": 8.748, "c": 11.895}, "sites": [["Ag", "8b", 0.25, 0.25, 0], ["Hg", "4a", 0, 0, 0.2274], ["Ge", "4a", 0, 0, 0.7073], ["Te", "8c", 0, 0.2281, 0.8454], ["S", "8d", 0.2225, 0, 0.6]], "relaxed_in": "r²SCAN+rVV10", "starting_structure": "a calculated one from the Open Quantum Materials Database"}, "ground_state": {"method": "r²SCAN+rVV10", "program": "dft", "energy_above_hull_meV_per_atom": 71, "magnetic_order": "none"}, "notes_on_the_results": {"notes": ["In this method it is a semimetal, whose few free carriers depend on how the Fermi level is smeared. Their plasma energy comes out about 0.2 eV (0.3 along a, 0.2 along b and 0.2 along c), which is too rough to count as a value, and the plasmon gets none either.", "Up to 8 eV, the mean ε₂ of the transitions between bands has local peaks of 7.7 at 2.1 eV, 10 at 3.9 eV and 8.6 at 5.9 eV. It is already over 1 at 0.3 eV, the lowest energy that is looked at, so no onset is given.", "At 633 nm, by axis, ε is 8.5 + 2.4i along a, 13 + 12i along b and 9.4 + 6.8i along c. Depending on the polarisation, it reflects 25% along a, 41% along b and 32% along c, a contrast of 16 points.", "The absorption of a small sphere of it in water has no strong, clear peak between 0.5 and 5 eV, but rises to 40 μm² per μm³ by 5 eV. The sphere's plasmon needs ε₁ near −3.5 and a small ε₂.", "From 6.13 eV to 6.82 eV, ε₁ is negative for one polarisation and positive for another. But to count as hyperbolic it has to be larger in size than ε₂ in both, and no such range is 0.05 eV wide. Within that stretch it comes nearest at 6.41 eV, where ε is −0.67 + 8.0i along a, −0.14 + 6.9i along b and 0.66 + 7.6i along c."]}, "run_times": {"this_property": ["r²SCAN+rVV10 single point with independent-particle optics (8 atoms, 288 k-points, 60 empty bands): 30 min on 4 vCPUs (AMD EPYC)."]}}